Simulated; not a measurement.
{"formula": "Y3MnCo3", "space_group": "C2/m", "property": "Bader charges", "method": {"name": "r²SCAN, with Bader's analysis of the density", "program": "our DFT code", "known_error": "In our tests on over 100 crystals, our DFT code's and VASP's mean charges of an element differed by 0.01 e in the median, and by about 0.3 e at most, in perchlorates, where our DFT code's match a calculation with all the electrons."}, "notes": ["Sites are numbered by element in the order of the structure's list, and are given only where an element's atoms differ by 0.05 e or more.", "A Bader charge is not an oxidation state: in a salt it's usually smaller, and in an alloy it also counts how the atoms share the space.", "Our own script averages the atoms' charges, and gives any maximum of the density on a bond between two like atoms of a non-metal or metalloid to those atoms.", "Electrons between the atoms, as in an electride, count as an atom's unless the density has a maximum there.", "The remaining notes are on the crystal's structure and ground state.", "r²SCAN puts the magnetic metals Cr, Fe and Co too low in energy beside many of their compounds, so one that has been made can seem unstable, most of all where that element is among its competing phases.", "r²SCAN can give a metal moments that are too large, or that the real one lacks, and can choose the wrong order."], "caution": "The crystal's structure or ground state is in some doubt; see the notes after the results.", "structure": {"cell": {"a": 10.695, "b": 4.114, "c": 13.345, "beta": 110.47}, "sites": [["Y", "4i", 0.0175, 0, 0.3743], ["Y", "4i", 0.1085, 0, 0.9228], ["Y", "4i", 0.2375, 0, 0.2307], ["Mn", "4i", 0.2552, 0, 0.5814], ["Co", "4i", 0.3854, 0, 0.4595], ["Co", "4i", 0.415, 0, 0.9215], ["Co", "4i", 0.4588, 0, 0.7695]], "relaxed_in": "r²SCAN", "starting_structure": "a calculated one from the Alexandria database"}, "values": {"mean_charges_e": {"Y": 1.49, "Mn": -0.12, "Co": -1.45}, "charges_of_unlike_sites_e": {"Co1": -1.22, "Co2": -1.49, "Co3": -1.64}, "mean_basin_volumes_Å3": {"Y": 17.1, "Mn": 17.1, "Co": 23.0}}, "ground_state": {"method": "r²SCAN", "program": "our DFT code", "energy_above_hull_meV_per_atom": 62, "magnetic_order": "antiferromagnetic"}, "notes_on_the_results": {"notes": ["The remaining notes are on the crystal's structure and ground state.", "In its magnetic order, a distortion shifts atoms by up to 0.06 Å, which is averaged out in the structure that is given."]}, "run_times": {"this_property": ["Our DFT code, r²SCAN single point with Bader charges (56 atoms, 96 k-points, spin-polarised): 52 min on 16 vCPUs (AMD EPYC)."]}}